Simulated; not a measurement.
{"material": "amorphous SiO₂/largely crystalline HfO₂ with an oxide layer of 50% Pr and 50% Zr", "family": "dipole layers between amorphous silica and largely crystalline hafnia", "design": {"dopant": "Zr", "codopant": "Pr", "share": 50}, "added_cations_1e14_per_cm2": {"Pr": 3.63, "Zr": 3.63}, "method": "Learned potentials made this structure. NEP89 quenched the two films, and PET-MAD relaxed them, and then, with every mass set to 25 u, melted the middle of the stack at 5000 K, held it at 3200 K for 4.5 ps, cooled it to 1400 K in 9 ps and then to 100 K, and relaxed it. r²SCAN in our DFT code at 500 eV (PAW, Γ point, dipole correction) then relaxed it for up to 12 steps, towards 0.12 eV/Å. Atoms tagged 0 stayed where the potentials put them, and those tagged 2 moved as one body. The undoped stacks' and crystalline oxides' values were calculated beforehand in our DFT code, with the same PAW files. A threshold shift is the vacuum step of a blank, which is the same stack with a layer of HfO₂, less this stack's. The learned potential is poor for open 4f shells, so it melted La in place of Pr, and only the DFT relaxation tells the two apart. There Pr is trivalent, with its 4f electrons held in the core, so their levels are left out of the gap.", "check_against_measurements": "This method missed its check: for six elements, differences between mean shifts were 0.32 V off, where 0.25 was allowed and predicting no change gives 0.44. That supports a large change's direction, and not its size. The other quantities are unchecked. No measured shift was compared for Pr. No measured shift was compared for Zr.", "limits": "There is no silicon channel, gate metal or fixed charge, and the layer was put at the interface by hand. The potentials have no explicit long-range electrostatics. PET-MAD's energies favour large dipoles more than r²SCAN's do, so it probably exaggerates differences between layers. The slab's free faces can set its gap. The melt's height is fixed by an assumed volume for each oxide, which the added thickness mostly repeats.", "note": "This is one small glass. Its step scatters from glass to glass by 0.6 to 1.2 V, depending on the layer, so only the mean of many is a prediction. A state's shares are as our DFT code divides it among the atoms, and another division would give other shares.", "caution": "Some of these results are doubtful; see the notes after them.", "zero_of_the_shifts": "The blank only adds HfO₂ to HfO₂, which should shift nothing, yet its vacuum step lies 0.26 ± 0.05 V from that of the stack with no layer, for an unknown cause. So the zero of these shifts is unsure by about that much, and those from the blank were mostly more negative than the measured ones.", "threshold_shift_of_all_cells_V": {"mean": -0.477, "standard_error": 0.066, "cells": 127, "mean_from_the_stack_with_no_layer": -0.214}, "r2SCAN": {"vacuum_step_hafnia_less_silica_eV": -2.301, "slab_gap_eV": 3.959, "highest_filled_state_shares": {"O": 0.94, "Si": 0.03, "Hf": 0.0, "Zr": 0.0, "Pr": 0.03}, "lowest_empty_state_shares": {"O": 0.4, "Si": 0.0, "Hf": 0.58, "Zr": 0.01, "Pr": 0.0}, "threshold_shift_V": 0.878, "largest_force_left_eV_per_angstrom": 0.054, "dopants": {"Pr": {"effective_coordination_number": 5.36, "oxygen_bond_angstrom": 2.413, "share_of_its_oxygens_on_Si": 0.58, "share_of_its_oxygens_on_Hf": 0.37}, "Zr": {"effective_coordination_number": 4.98, "oxygen_bond_angstrom": 2.051, "share_of_its_oxygens_on_Si": 0.22, "share_of_its_oxygens_on_Hf": 0.61}}, "Si_O_Si_bridges": 42, "oxygens_on_one_Si": 12, "O_O_bonds": 0}, "structure_from_the_learned_potentials": {"cell_angstrom": [10.5, 10.5, 29.0], "elements": "O O Si O O O O O O Si Si O Si Si Si O O O Si O O O Si O O O Si Si O O Si O O O Si O Si O O Si O O O O O Si O Si O Si Si O O Si Si Si O O O O O Si O O O O Si Si O O O O Hf Hf O Hf O O Hf O Hf O O Hf Hf O Hf O Hf O O O O O O Hf O O O O O Hf O Hf O O Hf Hf O O Hf O O O O O O O O O Hf O O O O Hf O O Hf Hf Hf O O Hf O Hf Hf O O O O O Hf O O O O O O Zr Zr O O O Zr Pr Pr O O Pr Pr O Zr O O O", "tags": "1000010001111101010001000001111010010001110111011001110010010001001010101112121211112221212222111111221111212121222121221211221211112222222211221111111111111111111111", "positions_angstrom": [[5.284, 4.379, 10.015], [2.27, 1.735, 8.263], [4.449, 5.534, 6.065], [8.019, 7.15, 5.073], [8.524, 3.012, 6.297], [8.934, 4.276, 12.208], [5.318, 6.712, 5.325], [0.569, 9.319, 8.513], [6.514, 10.289, 7.563], [2.767, 0.723, 9.464], [9.942, 5.516, 11.914], [5.82, 8.648, 9.616], [1.993, 4.053, 11.55], [2.015, 1.018, 12.333], [6.81, 8.898, 8.381], [1.783, 2.624, 12.248], [5.598, 1.404, 5.7], [8.333, 9.047, 8.996], [6.651, 0.181, 5.965], [6.735, 7.722, 7.271], [9.37, 0.597, 7.716], [2.575, 2.007, 16.391], [8.494, 4.187, 7.41], [1.124, 5.967, 8.188], [9.398, 8.479, 6.764], [2.342, 7.92, 7.042], [1.857, 1.486, 6.675], [0.267, 4.794, 9.126], [4.153, 1.241, 10.091], [9.654, 6.697, 12.958], [9.145, 8.633, 16.387], [7.057, 4.287, 8.11], [6.338, 4.628, 12.383], [2.818, 5.676, 5.971], [5.484, 4.293, 8.455], [3.582, 0.642, 12.614], [4.62, 2.615, 6.198], [8.17, 0.663, 5.528], [8.886, 5.684, 6.994], [5.926, 8.802, 11.238], [1.216, 0.536, 13.665], [7.216, 8.116, 11.852], [1.88, 10.378, 6.443], [4.583, 8.166, 11.917], [1.457, 4.031, 9.99], [4.21, 7.828, 13.477], [4.791, 5.529, 7.661], [5.091, 4.006, 11.553], [5.934, 10.41, 11.6], [1.972, 9.331, 7.677], [1.638, 6.504, 6.722], [7.686, 2.376, 13.548], [4.902, 6.409, 13.927], [7.649, 3.915, 13.138], [9.27, 1.555, 6.393], [6.573, 7.714, 5.651], [5.144, 8.828, 14.44], [0.367, 1.914, 6.116], [4.869, 4.063, 5.466], [6.273, 0.499, 16.32], [4.868, 2.918, 7.799], [9.285, 6.987, 6.111], [3.149, 9.836, 8.669], [5.319, 2.466, 11.954], [9.59, 3.572, 8.438], [6.321, 9.27, 5.178], [4.777, 1.012, 11.572], [9.541, 9.507, 8.02], [1.752, 0.526, 10.763], [3.066, 2.214, 5.878], [2.634, 7.891, 13.685], [0.346, 6.641, 5.72], [4.941, 4.252, 19.784], [8.514, 4.325, 19.826], [10.11, 0.449, 20.228], [3.142, 0.739, 22.39], [9.235, 3.558, 18.013], [8.392, 9.831, 21.911], [4.94, 9.58, 19.803], [6.641, 7.426, 23.924], [10.158, 1.78, 18.606], [4.71, 0.385, 18.24], [10.225, 5.725, 20.231], [6.424, 1.722, 18.071], [10.142, 5.987, 22.401], [3.138, 4.613, 23.875], [8.395, 3.322, 23.498], [7.172, 2.967, 16.582], [4.893, 8.574, 23.495], [6.8, 3.211, 19.56], [1.393, 7.103, 22.109], [4.89, 1.858, 22.104], [4.892, 7.105, 22.106], [3.14, 9.863, 23.858], [10.068, 8.462, 19.974], [8.359, 9.752, 19.743], [10.154, 3.114, 20.231], [1.337, 0.446, 18.282], [1.395, 2.986, 18.374], [8.372, 0.79, 18.256], [10.14, 7.425, 23.924], [3.142, 5.986, 22.401], [3.108, 0.462, 20.239], [1.424, 4.361, 19.882], [6.592, 0.482, 20.147], [10.438, 1.892, 16.304], [6.641, 5.989, 22.398], [3.093, 1.739, 18.533], [10.146, 2.172, 23.918], [3.238, 8.453, 19.87], [8.392, 8.577, 23.496], [6.782, 6.231, 16.528], [8.397, 4.581, 21.918], [1.396, 1.857, 22.099], [1.387, 9.828, 21.911], [8.423, 5.852, 18.392], [6.644, 9.869, 23.867], [6.726, 8.441, 19.865], [4.897, 9.83, 21.912], [10.147, 4.615, 23.875], [1.417, 9.555, 19.784], [3.142, 2.169, 23.924], [6.625, 5.682, 20.236], [8.527, 8.526, 17.942], [4.888, 4.579, 21.919], [4.891, 3.322, 23.499], [4.874, 5.678, 18.348], [6.642, 4.616, 23.869], [3.071, 6.95, 18.384], [6.58, 6.874, 18.494], [10.219, 7.013, 18.562], [3.063, 5.717, 20.19], [8.39, 7.106, 22.107], [10.144, 0.738, 22.391], [6.642, 2.175, 23.92], [1.392, 8.572, 23.496], [6.642, 0.74, 22.392], [3.144, 7.423, 23.927], [10.141, 9.867, 23.866], [8.393, 1.857, 22.104], [5.05, 8.285, 17.969], [4.733, 2.96, 18.087], [1.395, 3.321, 23.497], [1.392, 4.577, 21.916], [3.185, 3.169, 20.054], [1.326, 5.552, 18.133], [10.099, 4.65, 15.598], [3.547, 4.475, 11.836], [9.894, 7.181, 16.382], [1.432, 0.438, 15.714], [1.112, 3.655, 16.42], [3.291, 6.768, 16.436], [10.239, 9.792, 16.105], [1.022, 5.12, 12.325], [4.89, 9.523, 16.295], [4.618, 5.08, 15.76], [7.337, 7.201, 13.84], [3.003, 9.821, 16.149], [2.35, 4.564, 15.208], [1.159, 6.549, 14.621], [8.247, 1.036, 15.22], [7.988, 8.943, 15.321], [8.272, 4.691, 16.469], [1.382, 8.139, 18.256], [9.966, 5.662, 10.269], [7.623, 4.841, 14.487]]}, "structure_after_r2SCAN": {"cell_angstrom": [10.5, 10.5, 29.0], "elements": "O O Si O O O O O O Si Si O Si Si Si O O O Si O O O Si O O O Si Si O O Si O O O Si O Si O O Si O O O O O Si O Si O Si Si O O Si Si Si O O O O O Si O O O O Si Si O O O O Hf Hf O Hf O O Hf O Hf O O Hf Hf O Hf O Hf O O O O O O Hf O O O O O Hf O Hf O O Hf Hf O O Hf O O O O O O O O O Hf O O O O Hf O O Hf Hf Hf O O Hf O Hf Hf O O O O O Hf O O O O O O Zr Zr O O O Zr Pr Pr O O Pr Pr O Zr O O O", "tags": "1000010001111101010001000001111010010001110111011001110010010001001010101112121211112221212222111111221111212121222121221211221211112222222211221111111111111111111111", "positions_angstrom": [[5.22, 4.345, 9.999], [2.27, 1.735, 8.263], [4.449, 5.534, 6.065], [8.019, 7.15, 5.073], [8.524, 3.012, 6.297], [8.888, 4.327, 12.046], [5.318, 6.712, 5.325], [0.569, 9.319, 8.513], [6.514, 10.289, 7.563], [2.748, 0.722, 9.448], [9.885, 5.578, 11.805], [5.76, 8.689, 9.556], [1.93, 4.075, 11.521], [1.934, 1.033, 12.267], [6.81, 8.898, 8.381], [1.731, 2.648, 12.222], [5.598, 1.404, 5.7], [8.329, 9.045, 8.996], [6.651, 0.181, 5.965], [6.735, 7.722, 7.271], [9.37, 0.597, 7.716], [2.522, 2.102, 16.177], [8.494, 4.187, 7.41], [1.124, 5.967, 8.188], [9.398, 8.479, 6.764], [2.342, 7.92, 7.042], [1.857, 1.486, 6.675], [0.248, 4.804, 9.088], [4.098, 1.295, 10.1], [9.583, 6.754, 12.852], [9.073, 8.72, 16.149], [7.057, 4.287, 8.11], [6.291, 4.657, 12.289], [2.818, 5.676, 5.971], [5.484, 4.293, 8.455], [3.49, 0.648, 12.599], [4.62, 2.615, 6.198], [8.17, 0.663, 5.528], [8.886, 5.684, 6.994], [5.848, 8.865, 11.162], [1.081, 0.545, 13.556], [7.13, 8.171, 11.766], [1.88, 10.378, 6.443], [4.471, 8.238, 11.758], [1.406, 4.032, 9.971], [4.129, 7.872, 13.307], [4.791, 5.529, 7.661], [5.003, 4.031, 11.538], [5.865, 10.465, 11.561], [1.972, 9.331, 7.677], [1.638, 6.504, 6.722], [7.685, 2.411, 13.364], [4.848, 6.452, 13.718], [7.62, 3.947, 12.98], [9.27, 1.555, 6.393], [6.573, 7.714, 5.651], [5.107, 8.85, 14.257], [0.367, 1.914, 6.116], [4.869, 4.063, 5.466], [6.238, 0.628, 16.084], [4.868, 2.918, 7.799], [9.285, 6.987, 6.111], [3.149, 9.836, 8.669], [5.179, 2.51, 12.032], [9.59, 3.572, 8.438], [6.321, 9.27, 5.178], [4.697, 1.051, 11.583], [9.541, 9.507, 8.02], [1.696, 0.536, 10.712], [3.066, 2.214, 5.878], [2.565, 7.975, 13.527], [0.346, 6.641, 5.72], [4.898, 4.375, 19.517], [8.47, 4.435, 19.577], [10.07, 0.562, 19.972], [3.092, 0.861, 22.125], [9.214, 3.682, 17.786], [8.341, 9.952, 21.646], [4.9, 9.702, 19.544], [6.59, 7.547, 23.659], [10.11, 1.889, 18.361], [4.675, 0.513, 18.001], [10.18, 5.845, 19.979], [6.374, 1.842, 17.808], [10.091, 6.108, 22.136], [3.087, 4.734, 23.61], [8.345, 3.444, 23.232], [7.151, 3.079, 16.363], [4.843, 8.695, 23.23], [6.751, 3.342, 19.308], [1.343, 7.224, 21.844], [4.84, 1.979, 21.839], [4.842, 7.226, 21.841], [3.089, 9.984, 23.593], [10.002, 8.577, 19.721], [8.308, 9.864, 19.483], [10.102, 3.225, 19.999], [1.286, 0.542, 18.016], [1.347, 3.081, 18.154], [8.325, 0.903, 17.998], [10.09, 7.546, 23.659], [3.092, 6.107, 22.136], [3.045, 0.589, 19.98], [1.379, 4.475, 19.623], [6.548, 0.607, 19.9], [10.376, 1.982, 16.112], [6.591, 6.111, 22.133], [3.061, 1.858, 18.269], [10.095, 2.294, 23.653], [3.194, 8.588, 19.607], [8.342, 8.698, 23.231], [6.733, 6.348, 16.282], [8.346, 4.703, 21.653], [1.346, 1.978, 21.834], [1.337, 9.95, 21.646], [8.37, 5.965, 18.155], [6.594, 9.99, 23.602], [6.682, 8.566, 19.625], [4.847, 9.951, 21.647], [10.096, 4.736, 23.61], [1.365, 9.671, 19.522], [3.092, 2.291, 23.659], [6.562, 5.812, 19.981], [8.451, 8.612, 17.696], [4.837, 4.7, 21.654], [4.841, 3.443, 23.234], [4.824, 5.79, 18.076], [6.592, 4.737, 23.604], [3.018, 7.076, 18.129], [6.535, 7.001, 18.236], [10.166, 7.12, 18.318], [3.014, 5.84, 19.936], [8.34, 7.227, 21.842], [10.093, 0.859, 22.126], [6.591, 2.297, 23.655], [1.342, 8.694, 23.231], [6.591, 0.861, 22.128], [3.094, 7.544, 23.662], [10.091, 9.988, 23.601], [8.343, 1.978, 21.84], [5.016, 8.405, 17.73], [4.689, 3.096, 17.807], [1.344, 3.443, 23.232], [1.342, 4.699, 21.651], [3.153, 3.294, 19.79], [1.271, 5.658, 17.877], [10.068, 4.731, 15.376], [3.469, 4.53, 11.801], [9.828, 7.272, 16.126], [1.38, 0.493, 15.576], [1.076, 3.748, 16.198], [3.228, 6.9, 16.209], [10.156, 9.888, 15.918], [0.947, 5.156, 12.276], [4.873, 9.641, 16.052], [4.576, 5.178, 15.581], [7.252, 7.222, 13.725], [2.981, 9.92, 15.973], [2.324, 4.666, 15.028], [1.07, 6.602, 14.408], [8.266, 1.102, 15.055], [7.921, 9.043, 15.088], [8.251, 4.79, 16.249], [1.319, 8.248, 18.022], [9.948, 5.735, 10.178], [7.6, 4.895, 14.312]]}, "notes_on_the_results": {"known_limit": "Where our DFT code holds a lanthanide's 4f shell in the core, it uses pslibrary's PAW files with an added f projector. That projector was set by agreement with VASP, so a repeat in VASP isn't wholly independent. "}, "run_times": ["melt and quench of 2 cells with the learned potential PET-MAD, 64 runs (166 atoms): 2,256 to 5,454 s each on 4 vCPUs (AMD EPYC, Intel Xeon).", "r²SCAN relaxation in our DFT code, 128 runs (166 atoms): 138 to 1,035 s each on 16 vCPUs (AMD EPYC, Intel Xeon).", "HSE06 single point in our DFT code, 4 runs (166 atoms): 427 to 1,024 s each on 16 vCPUs (AMD EPYC, Intel Xeon)."]}